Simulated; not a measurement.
{"formula": "LuSeBr", "space_group": "Pmmn", "property": "refractive index and optical absorption", "method": {"name": "r²SCAN+rVV10 by independent particles, moved to HSE06's gap, without excitons, local fields, phonons or spin–orbit coupling", "program": "dft", "known_error": "In our tests on 54 crystals with direct gaps over 1.2 eV, it missed the refractive index measured below the gap by 3% on average, while Abbe numbers were about a quarter too high, and absorption near the edge was often only half the measured."}, "notes": ["Local fields would lower the index and the absorption most for light polarised perpendicular to its layers. In our tests on four layered semiconductors, that index less the one within the layers was 0.2 to 0.6 too high, so a large birefringence may be half the real one, and a small one many times too small or of the wrong sign.", "The onsets share the error of HSE06's gap. In our tests on 150 semiconductors to which it gave 1 to 4 eV, HSE06 missed the measured gap by 0.3 eV on average, and was up to about 1 eV too narrow in ionic ones.", "The remaining notes are on the crystal's structure and ground state.", "The gap in r²SCAN+rVV10 is typically 20 to 30% too narrow, by our tests."], "caution": "Some of these results are doubtful; see the notes after them.", "structure": {"origin_choice": 2, "cell": {"a": 3.986, "b": 5.524, "c": 7.901}, "sites": [["Lu", "2a", 0.25, 0.25, 0.1399], ["Se", "2b", 0.25, 0.75, 0.109], ["Br", "2b", 0.25, 0.75, 0.6207]], "relaxed_in": "r²SCAN+rVV10", "starting_structure": "a calculated one, made by putting other elements into a structure from the Materials Project or the Crystallography Open Database and relaxing it with the learned potential PET-OMat"}, "values": {"refractive_index_at_long_wavelengths": 2.24, "electronic_permittivity": 5.02, "refractive_index_at_589_nm": 2.35, "refractive_index_at_589_nm_by_polarisation": {"along a": 2.34, "along b": 2.47, "along c": 2.23}, "birefringence_at_long_wavelengths": 0.18, "birefringence_at_589_nm": 0.241, "abbe_number": 15, "onset_of_direct_absorption_at_1_per_μm_eV": 4.0, "onset_above_band_gap_eV": 0.88, "onset_of_direct_absorption_at_10_per_μm_eV": 4.09, "direct_absorption_at_589_nm_per_μm": 0, "efficiency_of_an_ideal_solar_cell_0.5_μm_thick_by_direct_absorption_percent": 0.1}, "ground_state": {"method": "r²SCAN+rVV10", "program": "dft", "energy_above_hull_meV_per_atom": 0, "magnetic_order": "none"}, "notes_on_the_results": {"notes": ["Every transition is moved up by 0.54 eV, which makes the least direct gap 3.12 eV, as in HSE06. That is also its band gap.", "The transition across r²SCAN+rVV10's least direct gap, at Γ, is forbidden or nearly so: its Kane energy 2|p|²/m is under 0.01 eV. The first transition at that point whose mean Kane energy is 1 eV or more lies 0.90 eV higher.", "Direct absorption that is under 1 per μm, but can still matter in a thick piece, begins at the least direct gap of 3.12 eV.", "Some polarisation reaches 1 per μm at 3.98 eV, and at 4.17 eV all of them do, a spread of 0.18 eV. By axis, it is first reached at 4.06 eV along a, 3.98 eV along b and 4.17 eV along c.", "Up to 10 eV, the mean ε₂, smoothed by 0.1 eV, has peaks of 7.5 at 4.4 eV, 5.8 at 6.4 eV and 7.0 at 8.6 eV.", "Sunlight (AM1.5G) offers 1.3 mA/cm² above the band gap of 3.12 eV, of which a film 500 nm thick on a mirror, with no reflection at its front, absorbs 0.1. With only the radiative loss of a perfect absorber with that gap, a film's efficiency would be 0.1%.", "Spin–orbit coupling, which is left out, narrows the band gap by 0.10 eV, and may move the onsets by as much.", "The remaining notes are on the crystal's structure and ground state.", "The crystal's relaxation moved far from the starting structure."]}, "run_times": {"this_property": ["HSE06 single point (6 atoms, 64 k-points): 22 s on 16 vCPUs (Intel Xeon).", "r²SCAN+rVV10 single point with independent-particle optics (6 atoms, 96 k-points, 48-point k-mesh for the optics, 90 bands, k·p interpolation between the k-points): 69 s on 4 vCPUs (Intel Xeon).", "r²SCAN+rVV10 single point with independent-particle optics (6 atoms, 96 k-points, 1 k-point for the optics, 24 empty bands): 27 s on 4 vCPUs (Intel Xeon).", "Together these used 12 vCPU-minutes."]}}